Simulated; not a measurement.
{"formula": "NaBiNiO4", "space_group": "Imma", "property": "magnetic ground state among collinear orders", "method": {"name": "r²SCAN+U (U = 2.4 eV on Ni)", "program": "dft", "known_error": "On oxides and halides with a U in our tests, it told rightly whether a magnet has a net moment or is an antiferromagnet in 158 of 184, missed measured ordered moments by 0.3 μB on average, and gave an order to 10 of 11 that really have none. Its competing phases and elements may have used any of our builds. Put on one zero, their energies agreed within 0.13 meV per atom in nine of ten, but about one magnetic run in fifty ended in another state."}, "notes": ["The moments are spins alone, and a site's is that within a sphere whose radius is about 0.4 of its atom's shortest bond.", "A label such as O1 counts that element's sites, in the structure's order.", "The values with spin–orbit coupling rest on a further run, with no atom moved and the spins started along c. All the others leave it out.", "In our tests on oxides of divalent Mn or Ni, the gap in r²SCAN with a U was mostly too narrow, by up to 1.8 eV."], "caution": "Some of these results are doubtful; see the notes after them.", "structure": {"cell": {"a": 6.311, "b": 6.612, "c": 8.845}, "sites": [["Na", "4e", 0, 0.25, 0.6392], ["Bi", "4a", 0, 0, 0], ["Ni", "4c", 0.25, 0.25, 0.25], ["O", "8h", 0, 0.0394, 0.2309], ["O", "8i", 0.223, 0.25, 0.0105]], "relaxed_in": "r²SCAN+U (U = 2.4 eV on Ni)", "starting_structure": "a calculated one from the Alexandria database"}, "values": {"magnetic_order": "antiferromagnetic", "kind_of_order_is_decided_in_this_method": true, "net_moment_μB_per_formula_unit": 0.0, "site_moments_μB": {"Ni": [1.71, -1.71], "O1": [0.09, -0.09], "O2": [0.04, -0.04]}, "with_spin_orbit": {"sizes_of_spin_moments_μB": {"Ni": 1.7}}, "without_it_on_the_same_k_points": {"sizes_of_spin_moments_μB": {"Ni": 1.71}}, "list_of_orders": [{"order": "the ground state's order (spins opposed in none of the Ni–Ni pairs at 3.16 Å, all at 5.52 Å and none at 6.61 Å)", "energy_meV_per_magnetic_atom": -4.7}, {"order": "spins opposed in none of the Ni–Ni pairs at 3.16 Å, half at 5.52 Å and all at 6.61 Å", "energy_meV_per_magnetic_atom": -2.5}, {"order": "spins opposed in half of the Ni–Ni pairs at 3.16 Å, half at 5.52 Å and all at 6.61 Å", "energy_meV_per_magnetic_atom": -1.8}, {"order": "spins opposed in half of the Ni–Ni pairs at 3.16 Å, half at 5.52 Å and none at 6.61 Å", "energy_meV_per_magnetic_atom": -1.7}, {"order": "spins opposed in all of the Ni–Ni pairs at 3.16 Å, none at 5.52 Å and none at 6.61 Å", "energy_meV_per_magnetic_atom": -1.1}, {"order": "parallel spins", "energy_meV_per_magnetic_atom": 0}]}, "ground_state": {"method": "r²SCAN+U", "program": "dft", "energy_above_hull_meV_per_atom": 24}, "notes_on_the_results": {"notes": ["By their coarse meshes of k-points, the list's energies can be several meV off.", "Spins are parallel out to 3.16 Å, and opposed in all of the Ni–Ni pairs at 5.52 Å and in none at 6.31 Å. The spins form alternating (001) layers, 4.4 Å apart.", "This is the lowest state found from ten collinear starts. The list's distances and energies, per Ni, are from rougher runs with fewer k-points, on the structure relaxed from parallel spins. With the full k-points, and relaxed only where that promised a gain, this state lies 4.7 meV per Ni below parallel spins. Relaxing this order promised next to no gain, so its structure is the one to which the parallel start relaxed. The list leaves out further states, from +0.6 up.", "The ground state's band edges weren't searched for again with spin–orbit coupling, so its gap with that may be too wide."]}}